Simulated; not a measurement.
{"series": "Ions by the loss of OtBu from In(OtBu)X, in the gas", "what_changes": "the ligand X", "about": "These values are gathered from the members' own records, and the series may have further members that aren't given here. A pair of members is compared in the methods that have both. The methods disagree on it if two put it in opposite orders, each by more than any stated margin, and it's otherwise too close to tell if one is within that margin. Signs are counted likewise. A percentage is null where the mean size is within the margin. Agreement between methods doesn't show that they're right.", "quantities": [{"quantity": "the threshold at 0 K of dissociative attachment, with the electron on what is lost, in eV", "methods_and_checks": ["A threshold is the least energy that an electron has to bring for the parts at rest, with no barrier or resonance calculated, and a negative one means that the step gives out energy. Single points in PySCF, in a triple-zeta basis with diffuse functions (quadruple zeta for CCSD(T)), on ωB97X-D3(BJ) structures, with a shared spin–orbit shift and, unless the value is vertical, zero-point energy. A member may never have been made. Each ion has the lowest form that any start reached. Other isomers weren't searched for, and may lie lower. Thresholds of attachment aren't checked against measurements."], "members": [{"member": "e⁻ + InH(OtBu) → InH + OtBu⁻ (X = H)", "ωB97M-V": 0.12, "PBE0-D3(BJ)": 0.21, "r²SCAN-D4": 0.3, "B2GP-PLYP-D3(BJ)": 0.18, "CCSD(T)": 0.09}, {"member": "e⁻ + InMe(OtBu) → InMe + OtBu⁻ (X = Me)", "ωB97M-V": 0.15, "PBE0-D3(BJ)": 0.23, "r²SCAN-D4": 0.31, "B2GP-PLYP-D3(BJ)": 0.18, "CCSD(T)": 0.12}, {"member": "e⁻ + InCl(OtBu) → InCl + OtBu⁻ (X = Cl)", "ωB97M-V": -0.63, "PBE0-D3(BJ)": -0.54, "r²SCAN-D4": -0.47, "B2GP-PLYP-D3(BJ)": -0.63, "CCSD(T)": -0.68}], "agreement": {"margin": 0.05, "all methods": {"on_each_member's_sign": {"agree": 3, "disagree": 0}, "on_each_pair's_order": {"agree": 2, "disagree": 0, "too_close_to_tell": 1}}, "PBE0-D3(BJ) against ωB97M-V": {"on_each_member's_sign": {"agree": 3, "disagree": 0}, "on_each_pair's_order": {"agree": 2, "disagree": 0, "too_close_to_tell": 1}, "mean_difference": 0.0867, "mean_absolute_difference_as_percent_of_the_mean_size": 28.9, "mean_absolute_difference_in_changes_between_members_as_percent_of_their_mean_size": 1.3}, "r²SCAN-D4 against ωB97M-V": {"on_each_member's_sign": {"agree": 3, "disagree": 0}, "on_each_pair's_order": {"agree": 2, "disagree": 0, "too_close_to_tell": 1}, "mean_difference": 0.167, "mean_absolute_difference_as_percent_of_the_mean_size": 55.6, "mean_absolute_difference_in_changes_between_members_as_percent_of_their_mean_size": 2.6}, "B2GP-PLYP-D3(BJ) against ωB97M-V": {"on_each_member's_sign": {"agree": 3, "disagree": 0}, "on_each_pair's_order": {"agree": 2, "disagree": 0, "too_close_to_tell": 1}, "mean_difference": 0.03, "mean_absolute_difference_as_percent_of_the_mean_size": 10.0, "mean_absolute_difference_in_changes_between_members_as_percent_of_their_mean_size": 7.7}, "CCSD(T) against ωB97M-V": {"on_each_member's_sign": {"agree": 3, "disagree": 0}, "on_each_pair's_order": {"agree": 2, "disagree": 0, "too_close_to_tell": 1}, "mean_difference": -0.0367, "mean_absolute_difference_as_percent_of_the_mean_size": 12.2, "mean_absolute_difference_in_changes_between_members_as_percent_of_their_mean_size": 2.6}}}, {"quantity": "the threshold at 0 K of dissociative ionisation, in eV", "methods_and_checks": ["A threshold is the least energy that an electron has to bring for the parts at rest, with no barrier or resonance calculated, and a negative one means that the step gives out energy. Single points in PySCF, in a triple-zeta basis with diffuse functions (quadruple zeta for CCSD(T)), on ωB97X-D3(BJ) structures, with a shared spin–orbit shift and, unless the value is vertical, zero-point energy. A member may never have been made. Each ion has the lowest form that any start reached. Other isomers weren't searched for, and may lie lower. The check that follows covers only the members that are marked as within it. On 16 measured thresholds of dissociative ionisation (of halomethanes, three hydrides and three carbonyls), ωB97M-V is off by a mean of 0.25 eV (2.1%), which passes the limit of 3% that was set beforehand, as do its trends."], "members": [{"member": "e⁻ + InH(OtBu) → InH⁺ + OtBu + 2 e⁻ (X = H)", "ωB97M-V": 9.92, "PBE0-D3(BJ)": 9.8, "r²SCAN-D4": 9.89, "B2GP-PLYP-D3(BJ)": 9.95, "CCSD(T)": 10.01}, {"member": "e⁻ + InMe(OtBu) → InMe⁺ + OtBu + 2 e⁻ (X = Me)", "ωB97M-V": 9.33, "PBE0-D3(BJ)": 9.19, "r²SCAN-D4": 9.28, "B2GP-PLYP-D3(BJ)": 9.33, "CCSD(T)": 9.43}], "agreement": {"margin": 0.05, "all methods": {"on_each_member's_sign": {"agree": 2, "disagree": 0}, "on_each_pair's_order": {"agree": 1, "disagree": 0}}, "PBE0-D3(BJ) against ωB97M-V": {"on_each_member's_sign": {"agree": 2, "disagree": 0}, "on_each_pair's_order": {"agree": 1, "disagree": 0}, "mean_difference": -0.13, "mean_absolute_difference_as_percent_of_the_mean_size": 1.4, "mean_absolute_difference_in_changes_between_members_as_percent_of_their_mean_size": 3.4}, "r²SCAN-D4 against ωB97M-V": {"on_each_member's_sign": {"agree": 2, "disagree": 0}, "on_each_pair's_order": {"agree": 1, "disagree": 0}, "mean_difference": -0.04, "mean_absolute_difference_as_percent_of_the_mean_size": 0.4, "mean_absolute_difference_in_changes_between_members_as_percent_of_their_mean_size": 3.4}, "B2GP-PLYP-D3(BJ) against ωB97M-V": {"on_each_member's_sign": {"agree": 2, "disagree": 0}, "on_each_pair's_order": {"agree": 1, "disagree": 0}, "mean_difference": 0.015, "mean_absolute_difference_as_percent_of_the_mean_size": 0.2, "mean_absolute_difference_in_changes_between_members_as_percent_of_their_mean_size": 5.1}, "CCSD(T) against ωB97M-V": {"on_each_member's_sign": {"agree": 2, "disagree": 0}, "on_each_pair's_order": {"agree": 1, "disagree": 0}, "mean_difference": 0.095, "mean_absolute_difference_as_percent_of_the_mean_size": 1.0, "mean_absolute_difference_in_changes_between_members_as_percent_of_their_mean_size": 1.7}}}, {"quantity": "the threshold at 0 K of dissociative attachment, with the electron on what remains, in eV", "methods_and_checks": ["A threshold is the least energy that an electron has to bring for the parts at rest, with no barrier or resonance calculated, and a negative one means that the step gives out energy. Single points in PySCF, in a triple-zeta basis with diffuse functions (quadruple zeta for CCSD(T)), on ωB97X-D3(BJ) structures, with a shared spin–orbit shift and, unless the value is vertical, zero-point energy. A member may never have been made. Each ion has the lowest form that any start reached. Other isomers weren't searched for, and may lie lower. Thresholds of attachment aren't checked against measurements."], "members": [{"member": "e⁻ + InH(OtBu) → InH⁻ + OtBu (X = H)", "ωB97M-V": 1.64, "PBE0-D3(BJ)": 1.5, "r²SCAN-D4": 1.55, "B2GP-PLYP-D3(BJ)": 1.76, "CCSD(T)": 1.68}, {"member": "e⁻ + InMe(OtBu) → InMe⁻ + OtBu (X = Me)", "ωB97M-V": 1.83, "PBE0-D3(BJ)": 1.67, "r²SCAN-D4": 1.72, "B2GP-PLYP-D3(BJ)": 1.9, "CCSD(T)": 1.86}], "agreement": {"margin": 0.05, "all methods": {"on_each_member's_sign": {"agree": 2, "disagree": 0}, "on_each_pair's_order": {"agree": 1, "disagree": 0}}, "PBE0-D3(BJ) against ωB97M-V": {"on_each_member's_sign": {"agree": 2, "disagree": 0}, "on_each_pair's_order": {"agree": 1, "disagree": 0}, "mean_difference": -0.15, "mean_absolute_difference_as_percent_of_the_mean_size": 8.6, "mean_absolute_difference_in_changes_between_members_as_percent_of_their_mean_size": 10.5}, "r²SCAN-D4 against ωB97M-V": {"on_each_member's_sign": {"agree": 2, "disagree": 0}, "on_each_pair's_order": {"agree": 1, "disagree": 0}, "mean_difference": -0.1, "mean_absolute_difference_as_percent_of_the_mean_size": 5.8, "mean_absolute_difference_in_changes_between_members_as_percent_of_their_mean_size": 10.5}, "B2GP-PLYP-D3(BJ) against ωB97M-V": {"on_each_member's_sign": {"agree": 2, "disagree": 0}, "on_each_pair's_order": {"agree": 1, "disagree": 0}, "mean_difference": 0.095, "mean_absolute_difference_as_percent_of_the_mean_size": 5.5, "mean_absolute_difference_in_changes_between_members_as_percent_of_their_mean_size": 26.3}, "CCSD(T) against ωB97M-V": {"on_each_member's_sign": {"agree": 2, "disagree": 0}, "on_each_pair's_order": {"agree": 1, "disagree": 0}, "mean_difference": 0.035, "mean_absolute_difference_as_percent_of_the_mean_size": 2.0, "mean_absolute_difference_in_changes_between_members_as_percent_of_their_mean_size": 5.3}}}]}